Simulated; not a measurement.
{"material": "amorphous In₆₈Sn₂₃Si₉ oxide", "nominal_atomic_percent": {"In": 25.56, "O": 62.41, "Si": 3.38, "Sn": 8.65}, "how_its_cells_were_made": "The learned potential PET-MAD-S 1.6 cooled 6 melts of about 102 atoms (starting temperature 3500 to 4200 K) at 76 to 93 K/ps, with its pressure corrected to DFT's, to 45% of their starting temperature, and then to 300 K in a few ps. VASP, in r²SCAN+rVV10 without spin, then relaxed each glass's atoms and volume at 0 K. Springs kept the hot anions from pairing. So fast a quench leaves more disorder than a real glass has, and the composition may really crystallise or unmix.", "cell": "Number 5 of 6. One cell's values scatter about the glass's.", "atoms_in_the_cell": {"In": 26, "O": 63, "Si": 3, "Sn": 9}, "structure": {"method": "A learned potential's quench, last relaxed in r²SCAN+rVV10 by our DFT code.", "cubic_cell_side_angstrom": 10.926, "positions_angstrom": {"In": [[7.01, 6.52, 4.49], [2.48, 1.82, 5.96], [4.57, 10.63, 7.16], [8.02, 9.66, 3.16], [10.85, 3.86, 2.35], [7.92, 1.35, 0.98], [6.42, 3.73, 2.3], [5.35, 0.86, 3.34], [2.2, 4.78, 7.8], [9.21, 3.96, 10.4], [7.47, 8.79, 6.74], [5.53, 7.63, 1.15], [2.22, 5.37, 0.05], [7.24, 1.28, 8.22], [7.28, 7.17, 9.39], [3.25, 2.94, 1.83], [8.61, 6.6, 1.62], [7.88, 4.66, 7.43], [3.96, 1.98, 9.41], [8.94, 9.75, 10.39], [1.88, 7.95, 6.43], [5.36, 4.59, 10.28], [0.58, 8.49, 1.16], [10.63, 10.64, 5.78], [10.52, 7.16, 8.99], [8.55, 2.02, 4.74]], "O": [[1.8, 1.37, 2.12], [3.15, 1.09, 7.73], [5.63, 7.93, 5.5], [9.8, 7.87, 0.02], [6.08, 5.35, 8.48], [9.93, 2.3, 1.12], [3.32, 4.09, 9.43], [7.32, 3.41, 0.42], [8.2, 0.67, 9.91], [3.73, 4.99, 1.86], [0.56, 8.71, 7.91], [1.04, 5.73, 9.35], [5.59, 2.6, 8.01], [8.43, 3.02, 8.67], [9.91, 7.98, 2.79], [9.72, 4.16, 6.77], [1.43, 4.68, 3.74], [7.12, 7.78, 2.56], [10.14, 3.24, 4.17], [1.46, 3.53, 0.86], [8.79, 10.44, 1.47], [0.97, 3.11, 6.63], [2.88, 7.26, 4.73], [1.79, 8.54, 10.3], [4.72, 2.83, 0.33], [9.18, 0.05, 4.35], [6.03, 9.96, 3.91], [5.41, 5.23, 5.47], [0.02, 2.82, 9.57], [5.59, 8.05, 8.38], [0.5, 0.51, 7.57], [8.89, 5.76, 9.14], [1.52, 6.66, 1.61], [9.91, 5.14, 1.04], [7.3, 1.89, 3.02], [6.8, 6.17, 0.27], [5.94, 0.28, 1.16], [3.34, 6.76, 7.74], [9.89, 6.16, 4.63], [5.37, 0.23, 9.45], [9.07, 1.21, 6.71], [0.01, 10.64, 10.5], [7.59, 5.19, 3.06], [1.07, 9.78, 2.63], [4.63, 1.36, 5.42], [6.85, 9.07, 10.69], [3.31, 9.57, 5.82], [4.76, 2.86, 3.24], [4.14, 6.48, 10.63], [3.18, 9.54, 8.36], [3.51, 10.61, 3.22], [8.47, 8.33, 4.9], [4.43, 9.21, 0.13], [2.29, 0.89, 10.23], [3.37, 3.75, 6.3], [6.62, 10.63, 6.94], [7.41, 6.6, 6.65], [8.65, 8.55, 8.5], [1.38, 0.6, 4.63], [0.15, 8.63, 5.2], [4.24, 7.6, 2.7], [7.21, 3.24, 5.81], [1.02, 5.98, 6.55]], "Si": [[9.97, 7.75, 4.4], [1.91, 0.08, 3.14], [5.67, 10.27, 10.79]], "Sn": [[3.64, 8.04, 9.5], [10.31, 2.4, 7.74], [5.22, 6.55, 6.99], [1.43, 10.27, 9.04], [2.73, 6.17, 3.11], [4.29, 8.89, 4.24], [0.65, 1.61, 0.2], [0.11, 4.66, 5.37], [5.24, 3.21, 6.06]]}}, "density": {"method": "The volume that VASP's r²SCAN+rVV10 gave after the learned potential's quench.", "known_error": "It was 4% from the measured density (root mean square) in 45 oxide glasses and dense films.", "g_per_cm3": 6.55}, "thermal_conductivity": {"method": "Calculated by the harmonic theory of Allen and Feldman, in r²SCAN+rVV10 without spin, by our plane-wave PAW DFT code. That relaxed the cell's atoms again at its volume, to 0.003 eV/Å, and found its force constants by perturbation theory, at 500 eV and Γ. They were interpolated to 4×4×4 wavevectors, with the long-ranged forces of the Born charges. A mode's diffusivity sums its couplings to the others by the heat flux, and we gave that sum's delta function a Gaussian's standard deviation of 1 meV, which is four spacings of the lower half of the modes. The modes have Bose–Einstein statistics, and the structure is frozen at every temperature. Anharmonicity, the long free paths of sound waves, any electrons' heat and a film's interfaces are left out.", "known_error": "It usually reads low, and it failed its check on films. For about 55 bulk oxide glasses at room temperature, it gave a median 0.8 of the measured value, and 0.65 to 1.1 for eight in ten. About a quarter of those were measured as diffusivities, which we multiplied by our own heat capacities. For 19 oxide and nitride films the median was 0.8 too, but that range was 0.5 to 1.6, and it predicted the changes between one laboratory's films no better than assuming none. In–Zn and In–Ga–Zn oxides read 0.45 to 0.75, and no oxide of Hf or Zr could be checked. Other temperatures are nearly unchecked, and the cold values can be much lower still, as Si₃N₄'s was at 100 K.", "at_300_k_w_per_m_k": 0.776, "along_x_y_and_z_at_300_k_w_per_m_k": [0.763, 0.801, 0.765], "by_temperature_w_per_m_k": {"100 K": 0.443, "150 K": 0.578, "200 K": 0.671, "250 K": 0.733, "300 K": 0.776, "400 K": 0.828, "500 K": 0.856, "600 K": 0.873}}, "dielectric_response": {"method": "Perturbation theory in r²SCAN+rVV10 by our DFT code, on a shifted 2×2×2 mesh, with the ions' part from the harmonic modes at Γ. One soft mode can dominate that part in a cell.", "known_error": "These weren't themselves checked against measurements. In 356 oxide cells both constants were a median 2% above those of a method in VASP, whose static constant erred by about 25% against measured oxides. That one was 1.6 to 1.8 times too high for five of nine films with much La or Zr, and only 0.4 to 0.6 of the four highest measured constants, those of Nb₂O₅, SrTa₂O₆, LaLuO₃ and a bismuth borate.", "electronic_dielectric_constant": 4.26, "static_dielectric_constant": 14.5, "mean_born_charges_e": {"In": 3.31, "O": -2.1, "Si": 3.37, "Sn": 3.99}}, "run_times": ["r²SCAN+rVV10 relaxation, perturbation theory with a field and Allen–Feldman sums in our DFT code (101 atoms): 642 s on 16 vCPUs (AMD EPYC)."]}